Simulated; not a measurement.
{"material": "amorphous SiO₂/largely crystalline HfO₂ with an oxide layer of 75% Lu and 25% Rb", "family": "dipole layers between amorphous silica and largely crystalline hafnia", "design": {"dopant": "Rb", "codopant": "Lu", "share": 75}, "added_cations_1e14_per_cm2": {"Lu": 5.44, "Rb": 1.81}, "method": "Learned potentials made this structure. NEP89 quenched the two films, and PET-MAD relaxed them, and then, with every mass set to 25 u, melted the middle of the stack at 5000 K, held it at 3200 K for 4.5 ps, cooled it to 1400 K in 9 ps and then to 100 K, and relaxed it. r²SCAN at 500 eV (PAW, Γ point, dipole correction) then relaxed it for up to 12 steps, towards 0.12 eV/Å. Atoms tagged 0 stayed where the potentials put them, and those tagged 2 moved as one body. The undoped stacks' and crystalline oxides' values were calculated beforehand in the DFT code, with the same PAW files. A threshold shift is the vacuum step of a blank, which is the same stack with a layer of HfO₂, less this stack's.", "check_against_measurements": "This method missed its check: for six elements, differences between mean shifts were 0.32 V off, where 0.25 was allowed and predicting no change gives 0.44. That supports a large change's direction, and not its size. The other quantities are unchecked. No measured shift was compared for Lu. No measured shift was compared for Rb.", "limits": "There is no silicon channel, gate metal or fixed charge, and the layer was put at the interface by hand. The potentials have no explicit long-range electrostatics. PET-MAD's energies favour large dipoles more than r²SCAN's do, so it probably exaggerates differences between layers. The slab's free faces can set its gap. The melt's height is fixed by an assumed volume for each oxide, which the added thickness mostly repeats.", "note": "This is one small glass. Its step scatters from glass to glass by 0.6 to 1.2 V, depending on the layer, so only the mean of many is a prediction. A state's shares are as the DFT code divides it among the atoms, and another division would give other shares.", "zero_of_the_shifts": "The blank only adds HfO₂ to HfO₂, which should shift nothing, yet its vacuum step lies 0.26 ± 0.05 V from that of the stack with no layer, for an unknown cause. So the zero of these shifts is unsure by about that much, and those from the blank were mostly more negative than the measured ones.", "threshold_shift_of_all_cells_V": {"mean": -0.663, "standard_error": 0.092, "cells": 127, "mean_from_the_stack_with_no_layer": -0.401}, "r2SCAN": {"vacuum_step_hafnia_less_silica_eV": -0.821, "slab_gap_eV": 3.649, "highest_filled_state_shares": {"Si": 0.0, "O": 0.85, "Hf": 0.02, "Lu": 0.12, "Rb": 0.0}, "lowest_empty_state_shares": {"Si": 0.01, "O": 0.58, "Hf": 0.31, "Lu": 0.09, "Rb": 0.02}, "threshold_shift_V": -0.722, "largest_force_left_eV_per_angstrom": 0.106, "dopants": {"Lu": {"effective_coordination_number": 4.94, "oxygen_bond_angstrom": 2.182, "share_of_its_oxygens_on_Si": 0.17, "share_of_its_oxygens_on_Hf": 0.78}, "Rb": {"effective_coordination_number": 5.64, "oxygen_bond_angstrom": 3.088, "share_of_its_oxygens_on_Si": 0.54, "share_of_its_oxygens_on_Hf": 0.46}}, "Si_O_Si_bridges": 46, "oxygens_on_one_Si": 4, "O_O_bonds": 0}, "structure_from_the_learned_potentials": {"cell_angstrom": [10.5, 10.5, 29.0], "elements": "Si O Si Si Si O O O O Si O O Si O O O O O Si O O Si O O Si Si O Si O Si O O O O Si O O Si O Si O O O Si Si O Si Si Si O Si O O O Si O O O O O O O O Si O O O O O Si O O Hf O Hf O O O O O O Hf O O O Hf Hf O Hf O O Hf Hf Hf O O Hf O Hf O O Hf Hf Hf O Hf O O O Hf O O Hf Hf Hf O O O O O O Hf O O Hf O O O O O O O O O O Hf O O Hf Hf O O O O O Lu Lu O Lu Lu Lu O O O O Rb O O O O Rb Lu", "tags": "000010011100010000011100110110011101101110000110110000111001101111001000221212122212212122222111211121122122221122122121122111222221111112111111111111111111111111", "positions_angstrom": [[8.664, 9.329, 6.084], [10.185, 8.838, 6.023], [7.684, 6.596, 5.937], [7.259, 2.282, 8.363], [7.864, 8.838, 11.439], [2.057, 10.131, 6.005], [5.978, 1.662, 7.569], [2.446, 5.805, 10.984], [4.562, 6.793, 12.255], [2.76, 2.349, 8.959], [9.453, 3.037, 5.09], [3.985, 9.291, 7.48], [4.941, 5.082, 6.11], [10.049, 10.1, 9.495], [10.035, 4.465, 7.339], [1.264, 8.725, 8.069], [8.048, 9.364, 7.604], [1.68, 3.224, 8.136], [7.469, 8.053, 8.404], [3.693, 9.414, 12.27], [3.703, 7.447, 9.631], [2.063, 9.626, 12.065], [6.226, 5.941, 5.594], [8.746, 0.332, 5.474], [5.209, 4.329, 9.024], [3.957, 6.37, 10.842], [8.416, 2.32, 7.248], [9.182, 0.69, 10.341], [4.137, 3.149, 9.142], [5.539, 1.998, 6.023], [4.389, 0.881, 5.753], [0.139, 6.098, 12.222], [0.389, 7.515, 10.124], [7.993, 1.479, 9.565], [3.386, 0.126, 6.794], [2.196, 1.985, 10.412], [0.366, 4.941, 9.763], [2.026, 5.938, 5.958], [8.392, 10.361, 11.469], [5.007, 9.983, 11.375], [6.724, 3.688, 9.003], [6.88, 1.986, 5.101], [7.811, 8.13, 5.336], [4.512, 8.522, 8.781], [0.859, 4.606, 8.253], [10.162, 1.769, 11.052], [1.188, 1.951, 11.683], [1.22, 8.806, 6.447], [0.881, 6.105, 10.782], [5.05, 5.289, 10.295], [9.922, 4.499, 5.71], [8.8, 5.603, 5.315], [1.813, 5.718, 7.559], [5.887, 7.891, 8.263], [10.302, 7.51, 13.028], [1.257, 3.247, 12.592], [5.274, 0.973, 11.807], [4.932, 5.23, 7.714], [3.539, 5.602, 5.492], [1.902, 9.573, 10.458], [1.595, 0.601, 12.536], [0.9, 5.006, 5.194], [4.834, 9.761, 9.806], [0.731, 8.979, 9.534], [7.881, 8.15, 9.955], [8.896, 7.998, 12.321], [4.967, 3.49, 5.799], [1.839, 7.519, 5.705], [1.108, 8.524, 12.78], [8.409, 1.913, 5.677], [7.998, 6.759, 7.552], [3.024, 1.074, 8.038], [6.208, 5.142, 22.384], [7.32, 3.392, 22.093], [5.132, 5.275, 13.669], [10.041, 10.389, 21.896], [7.987, 8.995, 16.971], [7.65, 1.643, 23.907], [8.644, 5.064, 19.751], [4.842, 1.639, 23.859], [10.04, 3.385, 21.892], [3.544, 10.389, 23.483], [0.479, 2.495, 15.215], [2.072, 10.388, 22.091], [7.322, 10.394, 22.094], [7.444, 9.318, 18.787], [0.956, 1.639, 22.373], [7.889, 5.53, 16.769], [0.958, 8.639, 22.375], [2.4, 8.64, 23.905], [2.399, 1.642, 23.899], [8.796, 3.389, 23.48], [0.958, 5.138, 22.374], [0.163, 10.403, 19.606], [8.338, 1.765, 16.786], [3.414, 2.307, 14.456], [6.209, 8.643, 22.382], [3.268, 5.726, 18.777], [9.988, 6.749, 19.782], [5.759, 5.231, 20.247], [4.792, 10.392, 21.9], [2.033, 3.621, 14.475], [5.121, 3.192, 19.74], [8.795, 10.391, 23.482], [7.652, 5.14, 23.91], [1.457, 4.928, 18.243], [10.094, 1.64, 23.852], [4.842, 5.141, 23.858], [2.07, 6.889, 22.092], [6.206, 1.642, 22.383], [10.015, 7.262, 14.553], [3.185, 5.211, 14.147], [3.544, 6.888, 23.484], [3.542, 3.389, 23.483], [10.268, 1.822, 16.84], [10.039, 6.888, 21.892], [4.842, 8.639, 23.855], [2.186, 4.527, 16.452], [2.399, 5.139, 23.904], [0.623, 0.249, 17.706], [6.308, 3.738, 18.207], [8.798, 6.89, 23.483], [7.652, 8.646, 23.909], [0.393, 6.505, 18.031], [7.121, 5.7, 18.597], [6.654, 6.528, 14.066], [4.791, 6.89, 21.899], [10.094, 5.137, 23.849], [4.791, 3.389, 21.9], [2.071, 3.391, 22.087], [10.094, 8.634, 23.851], [5.826, 10.379, 18.051], [8.764, 0.175, 19.356], [5.036, 10.479, 14.645], [6.148, 1.629, 20.298], [5.138, 1.798, 13.655], [5.979, 8.742, 20.242], [7.32, 6.893, 22.099], [4.644, 0.022, 19.673], [4.438, 7.151, 19.73], [0.104, 3.346, 18.069], [8.211, 7.473, 19.195], [6.714, 2.022, 14.816], [7.271, 9.1, 14.533], [3.781, 1.821, 19.246], [6.842, 0.118, 15.88], [3.972, 5.876, 16.473], [0.656, 1.677, 20.293], [5.36, 8.407, 13.925], [9.572, 3.211, 19.899], [7.107, 3.566, 16.228], [5.552, 6.935, 18.109], [6.265, 8.974, 11.842], [4.204, 7.575, 15.414], [3.498, 8.893, 19.419], [2.735, 9.825, 16.105], [5.673, 3.628, 12.827], [0.705, 5.024, 20.233], [5.37, 4.6, 15.61], [0.547, 8.516, 20.215], [8.333, 4.022, 11.767], [8.12, 7.385, 15.442]]}, "structure_after_r2SCAN": {"cell_angstrom": [10.5, 10.5, 29.0], "elements": "Si O Si Si Si O O O O Si O O Si O O O O O Si O O Si O O Si Si O Si O Si O O O O Si O O Si O Si O O O Si Si O Si Si Si O Si O O O Si O O O O O O O O Si O O O O O Si O O Hf O Hf O O O O O O Hf O O O Hf Hf O Hf O O Hf Hf Hf O O Hf O Hf O O Hf Hf Hf O Hf O O O Hf O O Hf Hf Hf O O O O O O Hf O O Hf O O O O O O O O O O Hf O O Hf Hf O O O O O Lu Lu O Lu Lu Lu O O O O Rb O O O O Rb Lu", "tags": "000010011100010000011100110110011101101110000110110000111001101111001000221212122212212122222111211121122122221122122121122111222221111112111111111111111111111111", "positions_angstrom": [[8.664, 9.329, 6.084], [10.185, 8.838, 6.023], [7.684, 6.596, 5.937], [7.259, 2.282, 8.363], [7.813, 8.804, 11.453], [2.057, 10.131, 6.005], [5.978, 1.662, 7.569], [2.403, 5.826, 10.978], [4.508, 6.699, 12.319], [2.739, 2.338, 8.978], [9.453, 3.037, 5.09], [3.985, 9.291, 7.48], [4.941, 5.082, 6.11], [10.016, 10.077, 9.5], [10.035, 4.465, 7.339], [1.264, 8.725, 8.069], [8.048, 9.364, 7.604], [1.68, 3.224, 8.136], [7.469, 8.053, 8.404], [3.636, 9.299, 12.276], [3.733, 7.434, 9.655], [2.01, 9.548, 12.08], [6.226, 5.941, 5.594], [8.746, 0.332, 5.474], [5.186, 4.32, 9.026], [3.934, 6.345, 10.873], [8.416, 2.32, 7.248], [9.153, 0.665, 10.357], [4.122, 3.135, 9.151], [5.539, 1.998, 6.023], [4.389, 0.881, 5.753], [0.066, 6.062, 12.207], [0.324, 7.485, 10.095], [7.986, 1.473, 9.563], [3.386, 0.126, 6.794], [2.154, 1.977, 10.427], [0.352, 4.92, 9.757], [2.026, 5.938, 5.958], [8.333, 10.331, 11.462], [4.953, 9.912, 11.419], [6.709, 3.688, 8.99], [6.88, 1.986, 5.101], [7.811, 8.13, 5.336], [4.512, 8.522, 8.781], [0.859, 4.606, 8.253], [10.132, 1.727, 11.086], [1.158, 1.9, 11.717], [1.22, 8.806, 6.447], [0.832, 6.092, 10.782], [5.025, 5.266, 10.308], [9.922, 4.499, 5.71], [8.8, 5.603, 5.315], [1.813, 5.718, 7.559], [5.887, 7.891, 8.263], [10.225, 7.446, 13.055], [1.215, 3.145, 12.691], [5.186, 0.885, 11.914], [4.932, 5.23, 7.714], [3.539, 5.602, 5.492], [1.864, 9.513, 10.473], [1.571, 0.532, 12.538], [0.9, 5.006, 5.194], [4.821, 9.748, 9.832], [0.695, 8.951, 9.53], [7.861, 8.133, 9.959], [8.835, 7.965, 12.342], [4.967, 3.49, 5.799], [1.839, 7.519, 5.705], [1.029, 8.466, 12.799], [8.409, 1.913, 5.677], [7.998, 6.759, 7.552], [3.024, 1.074, 8.038], [5.977, 4.906, 22.57], [7.088, 3.156, 22.28], [4.983, 5.153, 13.802], [9.81, 10.153, 22.082], [7.783, 8.738, 17.117], [7.419, 1.407, 24.094], [8.43, 4.829, 19.924], [4.61, 1.403, 24.046], [9.809, 3.149, 22.078], [3.312, 10.153, 23.669], [0.396, 2.296, 15.352], [1.84, 10.152, 22.277], [7.09, 10.158, 22.28], [7.219, 9.056, 18.922], [0.725, 1.403, 22.559], [7.711, 5.347, 16.95], [0.727, 8.403, 22.562], [2.168, 8.404, 24.092], [2.167, 1.406, 24.085], [8.564, 3.153, 23.667], [0.726, 4.902, 22.56], [-0.05, 10.158, 19.769], [8.211, 1.606, 16.957], [3.31, 2.151, 14.637], [5.977, 8.407, 22.568], [3.048, 5.567, 18.958], [9.77, 6.523, 19.963], [5.55, 5.015, 20.422], [4.561, 10.156, 22.086], [1.929, 3.47, 14.615], [4.924, 2.965, 19.918], [8.564, 10.155, 23.669], [7.421, 4.904, 24.096], [1.272, 4.781, 18.351], [9.862, 1.404, 24.038], [4.611, 4.905, 24.045], [1.839, 6.653, 22.278], [5.974, 1.406, 22.569], [9.922, 7.16, 14.574], [3.034, 5.059, 14.2], [3.313, 6.652, 23.67], [3.31, 3.153, 23.669], [10.148, 1.63, 16.968], [9.807, 6.652, 22.078], [4.61, 8.403, 24.042], [2.052, 4.434, 16.568], [2.168, 4.903, 24.091], [0.434, 0.043, 17.877], [6.095, 3.522, 18.37], [8.566, 6.654, 23.67], [7.42, 8.41, 24.096], [0.148, 6.318, 18.191], [6.922, 5.491, 18.778], [6.583, 6.35, 14.15], [4.559, 6.654, 22.085], [9.862, 4.901, 24.035], [4.559, 3.153, 22.086], [1.84, 3.155, 22.274], [9.862, 8.398, 24.038], [5.614, 10.144, 18.205], [8.551, -0.132, 19.515], [4.944, 10.314, 14.727], [5.936, 1.398, 20.48], [5.018, 1.664, 13.788], [5.769, 8.52, 20.422], [7.089, 6.657, 22.285], [4.454, -0.202, 19.848], [4.232, 6.938, 19.931], [0.012, 3.138, 18.196], [7.989, 7.232, 19.391], [6.579, 1.866, 14.96], [7.209, 8.94, 14.643], [3.594, 1.598, 19.416], [6.717, -0.068, 16.012], [3.868, 5.768, 16.649], [0.444, 1.423, 20.475], [5.303, 8.268, 13.972], [9.481, 3.033, 20.045], [6.923, 3.396, 16.405], [5.346, 6.731, 18.29], [6.218, 8.902, 11.872], [4.149, 7.378, 15.448], [3.295, 8.678, 19.621], [2.662, 9.727, 16.224], [5.531, 3.509, 12.967], [0.501, 4.796, 20.379], [5.208, 4.463, 15.737], [0.325, 8.279, 20.397], [8.148, 4.076, 11.821], [8.023, 7.193, 15.538]]}, "run_times": ["melt and quench of 2 cells with the learned potential PET-MAD, 64 runs (162 atoms): 2,003 to 5,338 s each on 4 vCPUs (AMD EPYC, Intel Xeon).", "r²SCAN relaxation, 128 runs (162 atoms): 145 to 901 s each on 16 vCPUs (AMD EPYC, Intel Xeon).", "HSE06 single point, 4 runs (162 atoms): 586 to 920 s each on 16 vCPUs (AMD EPYC, Intel Xeon)."]}